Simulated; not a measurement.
{"formula": "Y6Ir5Au", "space_group": "Cmmm", "property": "relaxed structure and formation energy", "method": {"name": "r²SCAN", "program": "our DFT code", "known_error": "On alloys and other crystals with few anions or none in our tests, it missed measured formation enthalpies by 0.05 eV per atom and volumes by 1.5% on average. Its competing phases and elements may have used any of our builds. Put on one zero, their energies agreed within 0.13 meV per atom in nine of ten, but about one magnetic run in fifty ended in another state."}, "notes": ["A learned potential took the relaxation's first steps, and DFT finished it. No distortion of lower symmetry was looked for, except any that an order of spins or orbitals brings, so the crystal may be unstable against one.", "The values with spin–orbit coupling rest on a further run, with no atom moved and the spins started along c. All the others leave it out. In our tests on six compounds, our DFT code and VASP differed by 0.01 eV per atom on average in the coupling's effect on the formation energy.", "The hull is built from a list of measured and predicted phases of these elements, in the same method. Most of those were relaxed by a learned potential and then loosely by DFT, which in a few left the potential's cell as it was.", "In our tests the cohesive energies of 22 transition metals missed by 0.4 eV per atom on average, and a compound carries its elements' errors in proportion.", "The states at the Fermi level are averaged over about 0.1 eV.", "A label such as Y1 counts that element's sites, in the structure's order.", "The formation energy is relative to hcp Y (ferromagnetic in r²SCAN, unlike the real metal; the moments lower that metal by about 40 meV per Y atom), fcc Ir and fcc Au.", "The magnetic orders were compared without spin–orbit coupling, which is strong on Ir, and can change which is lowest."], "caution": "Some of these results are doubtful; see the notes after them.", "values": {"formation_energy_eV_per_atom": -0.869, "energy_above_hull_meV_per_atom": 13, "cohesive_energy_eV_per_atom": 6.18, "band_gap_eV": 0.0, "states_at_fermi_level_per_eV_per_atom": 0.44, "unenhanced_sommerfeld_coefficient_mJ_per_K2_per_mol_of_atoms": 1.03, "density_g_per_cm3": 11.45, "volume_Å3_per_atom": 20.44, "magnetic_order": "ferromagnetic", "kind_of_order_is_decided_in_this_method": false, "net_moment_μB_per_formula_unit": 0.79, "formation_energy_with_spin_orbit_eV_per_atom": -0.848, "band_gap_with_spin_orbit_eV": 0.0, "dimensions_of_bonding": 3, "is_polar": false, "nearest_neighbours_Å": {"Y–Ir": 2.95, "Y–Au": 3.01}, "neighbours": {"Y1": "6 Ir (4 at 2.96 and 2 at 3.00 Å), 2 Au at 3.01 Å and 6 Y (1 at 3.35, 4 at 3.48 and 1 at 3.52 Å)", "Y2": "7 Ir at 2.95 to 3.01 Å, 1 Au at 3.02 Å and 6 Y at 3.39 to 3.48 Å", "Ir1": "8 Y (4 at 2.96 and 4 at 3.01 Å), 2 Au at 3.44 Å and 4 Ir at 3.45 Å", "Ir2": "8 Y (2 at 2.95, 2 at 2.96 and 4 at 2.98 Å) and 6 Ir (2 at 3.44, 2 at 3.45 and 2 at 3.46 Å)", "Ir3": "8 Y (2 at 2.96, 4 at 2.99 and 2 at 3.00 Å), 4 Ir (2 at 3.44 and 2 at 3.46 Å) and 2 Au at 3.44 Å", "Au": "8 Y (4 at 3.01 and 4 at 3.02 Å) and 6 Ir at 3.44 Å"}, "lowest_mixture_of_other_formulas": [{"formula": "Y5Ir4Au", "space_group": "P4/mmm", "share_of_atoms": 0.833, "formation_energy_eV_per_atom": -0.887, "structure_is_from": "Alexandria"}, {"formula": "Y4Ir3", "space_group": "R-3m", "share_of_atoms": 0.117, "formation_energy_eV_per_atom": -0.859, "structure_is_from": "Alexandria"}, {"formula": "YIr2", "space_group": "Fd-3m", "share_of_atoms": 0.05, "formation_energy_eV_per_atom": -0.872, "structure_is_from": "the Materials Project"}], "energy_above_that_mixture_meV_per_atom": 13}, "structure": {"cell": {"a": 4.878, "b": 14.633, "c": 6.872}, "sites": [["Y", "4k", 0, 0, 0.244], ["Y", "8n", 0, 0.3306, 0.2479], ["Ir", "2b", 0.5, 0, 0], ["Ir", "4i", 0, 0.1663, 0], ["Ir", "4j", 0, 0.1662, 0.5], ["Au", "2c", 0.5, 0, 0.5]], "relaxed_in": "r²SCAN", "before_relaxation": {"source": "a calculated one from the Alexandria database", "space_group": "Cmmm", "cell": {"a": 4.832, "b": 14.507, "c": 7.112}, "sites": [["Y", "4k", 0, 0, 0.2424], ["Y", "8n", 0, 0.33, 0.248], ["Ir", "2b", 0.5, 0, 0], ["Ir", "4i", 0, 0.1665, 0], ["Ir", "4j", 0, 0.1658, 0.5], ["Au", "2c", 0.5, 0, 0.5]]}}, "notes_on_the_results": {"notes": ["Another structure of this formula, one built by analogy with a form of Y₆Ir₅Cu, in space group Immm, lies 2 meV per atom below the crystal, which counts as a tie, and has nearly the same volume.", "The magnetic order is undecided, since the lowest states are too close to rank with confidence. DFT often gives a metal weak moments that the real one lacks, so this one's may not be real.", "Its states at the Fermi level have no value with spin–orbit coupling, since the ground state and the further runs with it and without it don't all have the same net moment, which may or may not be the coupling's doing."]}, "run_times": {"relaxation_and_ground_state": ["The learned potential PET-MAD, first guess at the structure, which DFT may not use (12 atoms): 11 s on 4 vCPUs (Intel Xeon).", "Our DFT code, r²SCAN single point, 6 runs (12 atoms): from 16 s (144 k-points, light settings) to 44 s (144 k-points, spin-polarised, light settings) on 4 vCPUs (Intel Xeon), summing to 2.8 min.", "Our DFT code, r²SCAN single point, 11 runs (spin-polarised): from 8 s (12 atoms, 192 k-points, light settings) to 2.0 min (24 atoms, 210 k-points) on 16 vCPUs, summing to 7.5 min.", "Our DFT code, r²SCAN relaxation, 5 runs (spin-polarised): from 17 s (12 atoms, 160 k-points, 4 steps) to 5.2 min (24 atoms, 80 k-points, 9 steps) on 16 vCPUs, summing to 8.9 min.", "Our DFT code, r²SCAN single point, 2 runs (24 atoms, spin-polarised, light settings): 27 s (80 k-points) and 45 s (96 k-points) on 16 vCPUs (AMD EPYC).", "Our DFT code, r²SCAN single point with band energies (12 atoms, 420 k-points, bands at 190 k-points, spin-polarised): 20 s on 16 vCPUs (AMD EPYC).", "Our DFT code, r²SCAN single point with density of states (12 atoms, 72 k-points, 576-point k-mesh for the density of states, spin-polarised): 26 s on 16 vCPUs (Intel Xeon).", "Our DFT code, r²SCAN+SOC single point with density of states (12 atoms, 72 k-points, 576-point k-mesh for the density of states): 94 s on 16 vCPUs (Intel Xeon).", "Together these used 5.5 vCPU-hours."]}}